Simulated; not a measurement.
{"formula": "MgGeN2", "space_group": "Cm", "property": "self-trapping of a carrier as a small polaron", "of": {"carrier": "electron"}, "method": {"name": "r²SCAN supercell at one k-point, searched from several distortions in PBEsol, with the carrier's self-interaction avoided by taking its energy from an orbital of the distorted, neutral cell and its forces from a run with a twentieth of it, and corrected for the cell's size", "program": "VASP 6.6.1, with our DFT code for the permittivities, and pydefect 0.10.1 for the correction", "known_error": "In 34 cases in oxides and halides, of which only three were free holes, it agreed with measurement on whether a carrier traps itself."}, "notes": ["A starting distortion around a single atom was calculated for Ge, and for no other element.", "Only a few of the crystal's bonds and sites were distorted, so a trap elsewhere isn't ruled out.", "The remaining notes are on the crystal's structure and ground state.", "The gap in r²SCAN is typically 20 to 30% too narrow, by our tests."], "structure": {"cell": {"a": 10.547, "b": 3.149, "c": 5.738, "beta": 98.56}, "sites": [["Mg", "2a", 0, 0, 0], ["Mg", "2a", 0.2491, 0, 0.7536], ["Ge", "2a", 0.4955, 0, 0.5144], ["Ge", "2a", 0.7463, 0, 0.2661], ["N", "2a", 0.2004, 0, 0.0944], ["N", "2a", 0.4428, 0, 0.7956], ["N", "2a", 0.6728, 0, 0.5405], ["N", "2a", 0.9296, 0, 0.3325]], "relaxed_in": "r²SCAN", "starting_structure": "a calculated one from the Alexandria database"}, "values": {"trapping_energy_eV": 0.0}, "ground_state": {"method": "r²SCAN", "program": "our DFT code", "energy_above_hull_meV_per_atom": 99, "magnetic_order": "none"}, "notes_on_the_results": {"notes": ["The supercell has 80 atoms, and its images lie 10.5 Å apart. In that cell, at one mean-value k-point, away from Γ, VASP relaxed three starting distortions with PBEsol, in which none bound the electron, and then the likeliest of them with r²SCAN. In r²SCAN, at that k-point, the undistorted cell's lowest empty orbital is 66% on N, 28% on Ge and 6% on Mg, counting only what lies within spheres about the atoms, which would miss much of it if it is s-like.", "No self-trapped electron was found. Held on and around one Ge (one with 4 N neighbours), it costs 1.08 eV more than a free electron at the conduction-band bottom, and is on the verge of spreading out. So the trapping energy is given as 0. A large polaron, wider than the cell, isn't ruled out.", "The remaining notes are on the crystal's structure and ground state.", "The crystal lies 99 meV per atom above another structure of this formula, one from the Materials Project in space group Pna2_1."]}, "run_times": {"this_property": ["Our DFT code, r²SCAN single point (8 atoms, 96 k-points): 9 s on 4 vCPUs (Intel Xeon).", "Our DFT code, r²SCAN DFPT Γ-point phonons, permittivity and Born charges with their ground state (8 atoms, 160 k-points, further k-points of its own for the field's response): 42 s on 16 vCPUs (Intel Xeon).", "pydefect, finite-size charge corrections: 2 s on 4 vCPUs (AMD EPYC)."]}}